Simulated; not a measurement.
{"formula": "SrCoRuO5", "space_group": "C2/c", "property": "band gap and magnetic moments under pressure", "method": {"name": "r²SCAN+U (U = 2.3 eV on Co), from cells of slightly less and more volume with the shape and atoms relaxed, at 0 K", "program": "dft", "known_error": "In our tests of r²SCAN on nine mostly stiff crystals without moments, the gap's dE/d ln V was on average 1.0 eV from the measured one and its dE/dP 7 meV per GPa, though a soft crystal's error per GPa can be many times that, and those tests say nothing of a magnet's slopes."}, "notes": ["The remaining notes are on the crystal's structure and ground state.", "r²SCAN+U can choose the wrong magnetic order, or give one to a crystal that really has none."], "caution": "Some of these results are doubtful; see the notes after them.", "values": {"gap_slope_with_pressure_meV_per_GPa": -25.9, "gap_slope_with_log_volume_eV": 2.78, "least_direct_gap_slope_with_log_volume_eV": -0.76, "log_moment_slope_with_log_volume": 0.12, "hydrostatic_bulk_modulus_GPa": 108}, "structure": {"cell": {"a": 6.588, "b": 9.244, "c": 7.278, "beta": 111.84}, "sites": [["Sr", "4e", 0, 0.3326, 0.25], ["Co", "4e", 0, 0.6835, 0.25], ["Ru", "4a", 0, 0, 0], ["O", "4e", 0, 0.0677, 0.25], ["O", "8f", 0.094, 0.1935, 0.598], ["O", "8f", 0.1954, 0.4408, 0.9267]], "relaxed_in": "r²SCAN+U (U = 2.3 eV on Co)", "starting_structure": "a calculated one from the Alexandria database"}, "ground_state": {"method": "r²SCAN+U", "program": "dft", "energy_above_hull_meV_per_atom": 37, "band_gap_eV": 0.35, "magnetic_order": "ferrimagnetic"}, "notes_on_the_results": {"notes": ["With 1% less and more volume (steps of 0.01 in ln V), and the shape and atoms relaxed, in the same magnetic order, the pressure changes by +1.09 and −1.06 GPa, which is a bulk modulus of 108 GPa. Each 1% of volume changes a by 0.64%, b by 0.17% and c by 0.42%, and the angles too.", "The r²SCAN+U gap changes by −28 meV when squeezed and by +28 meV when stretched, so dE/d ln V is 2.78 eV and dE/dP is −25.9 meV per GPa.", "The least direct gap changes by +7 meV when squeezed and by −8 meV when stretched, so its dE/d ln V is −0.76 eV and its dE/dP is 7.1 meV per GPa.", "The integral of the spin density's size, which is 0.71 μB per atom, changes by −0.13% when squeezed and by +0.12% when stretched, so d ln m/d ln V is 0.12. The net moment doesn't change.", "In this method a strain lowers the structure's energy, so it is mechanically unstable, and these results are for it with its symmetry kept.", "A slope of under 1 eV in the volume is within the method's error, so even its sign is unsure.", "The remaining notes are on the crystal's structure and ground state.", "The crystal has moments on Ru, which has no U, and in our tests on such compounds the gap in r²SCAN+U was typically a third of HSE06's.", "The ground state leaves out spin–orbit coupling, which is strong on Ru, and can change or remove the moments, and with them the order and any gap."]}, "run_times": {"this_property": ["r²SCAN+U relaxation in a fixed cell, 7 runs (16 atoms, 192 k-points, spin-polarised): from 18 s (1 step) to 52 s (5 steps) on 16 vCPUs (AMD EPYC), summing to 4.5 min.", "r²SCAN+U single point with band energies, 3 runs (16 atoms, 192 k-points, bands at 58 k-points, spin-polarised): 20 to 25 s each on 16 vCPUs (AMD EPYC), summing to 70 s.", "Together these used 90 vCPU-minutes."]}}